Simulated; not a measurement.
{"formula": "As2O5", "space_group": "P2_12_12_1", "property": "a structure, formation energy and energy above competing phases from up to four learned potentials", "method": {"name": "a look by learned potentials, starting from the crystal as relaxed in r²SCAN", "program": "UPET 0.3.1; MACE 0.3.16; ASE 3.30", "run_in": "the learned potential PET-MAD", "as_run": ["Learned potentials relaxed the crystal again, with its symmetry kept, so the structure and all values here come from their relaxations and not from DFT's. They give no moments and no gap. This is PET-MAD's structure."], "in_general": "Up to four learned potentials, and not DFT, relax the crystal, its elements and its likeliest competing phases: PET-MAD 1.6 and PET-OMATPES, which learned r²SCAN, and PET-OMat and MACE-MPA-0, which learned PBE. The first that suits it gives the values. None has dispersion or tells magnetic orders apart. For nine in ten dense, nonmagnetic crystals, volume was within 1% of r²SCAN's, and energy above competing phases within 25 meV per atom. ASE relaxes each structure, and our own scripts compare their energies. A gas is taken as a solid, with a fixed correction to r²SCAN's gas in the potentials that learned that functional."}, "notes": ["potential | learned from | space group | volume (Å³ per atom) | formation energy (eV per atom) | height above the lowest mixture (meV per atom) | height above the formula's lowest other listed structure (meV per atom)", "Fixed settings of the potentials' relaxations of a crystal and its competing phases, unless a run says otherwise: BFGS moves the atoms and the cell together, in steps of up to 0.15 Å, until the forces are under 0.003 eV/Å or ten energies in a row lie within 0.04 meV per atom. It stops after 300 steps, or fewer in a cell of over 20 atoms, and has then settled only if its energy moved by under 2 meV per atom in the last fifth of those steps."], "structure": {"cell": {"a": 4.643, "b": 8.49, "c": 8.692}, "sites": [["As", "4a", 0.1156, 0.0326, 0.284], ["As", "4a", 0.1221, 0.6528, 0.902], ["O", "4a", 0.0492, 0.0049, 0.4748], ["O", "4a", 0.0965, 0.3161, 0.5408], ["O", "4a", 0.1392, 0.1088, 0.7538], ["O", "4a", 0.1755, 0.52, 0.3306], ["O", "4a", 0.2109, 0.2233, 0.2525]], "relaxed_in": "r²SCAN", "starting_structure": "a measured one from the Crystallography Open Database"}, "values": {"volume_in_a_learned_potential_at_its_own_relaxed_structure_in_Å³_per_atom": 12.23, "formation_energy_in_a_learned_potential_at_its_own_relaxed_structures_in_eV_per_atom": -1.196, "energy_above_competing_phases_in_a_learned_potential_at_its_own_relaxed_structures_in_meV_per_atom": -139}, "notes_on_the_results": {"notes": ["Learned potentials relaxed the crystal again, with its symmetry kept, so the structure and all values here come from their relaxations and not from DFT's. They give no moments and no gap. This is PET-MAD's structure.", "Relaxed As₂O₅: space group P2_12_12_1, 28 atoms in the primitive cell, 12.23 Å³ per atom, 4.46 g/cm³", "{\"group\": \"P2_12_12_1\", \"cell\": {\"a\": 4.655, \"b\": 8.415, \"c\": 8.74}, \"sites\": [[\"As\", \"4a\", 0.1104, 0.032, 0.2828], [\"As\", \"4a\", 0.1204, 0.6529, 0.9027], [\"O\", \"4a\", 0.0478, 0.0039, 0.4729], [\"O\", \"4a\", 0.0857, 0.3196, 0.5344], [\"O\", \"4a\", 0.1527, 0.114, 0.7481], [\"O\", \"4a\", 0.1873, 0.523, 0.3269], [\"O\", \"4a\", 0.2156, 0.2228, 0.2514]]}", "Neighbours: As1 has 4 O (1 at 1.68, 1 at 1.69 and 2 at 1.70 Å) [AsO₄ tetrahedron, angles 101 to 118°]. As2 has 6 O at 1.79 to 1.86 Å [AsO₆ octahedron, angles 83 to 97°]. O1, O2, O3, O4 and O5 have 2 As at 1.68 to 1.86 Å (122 to 135° apart).", "PET-MAD | r²SCAN | P2_12_12_1 | 12.23 | −1.196 | −139 | 0", "PET-OMATPES | r²SCAN | P2_12_12_1 | 12.28 | −1.193 | −151 | 0", "PET-OMat | PBE | P2_12_12_1 | 12.89 | −1.051 | −95 | −1", "MACE-MPA-0 | PBE | P2_12_12_1 | 12.95 | −0.999 | −83 | 0", "Each potential's energies are on its own scale. It relaxed the elements too, and the listed phases that were likeliest to compete: one compound of another formula and 2 other structures of this formula. In PET-MAD the energy above these competing phases is −139 meV per atom, which is the height above the mixture. The crystal lies within 5 meV per atom of the lowest other listed structure in that potential, which counts as a tie.", "In PET-MAD, PET-OMATPES and PET-OMat, the lowest mixture is 86% AsO₂ (from the Materials Project, space group Pnma) and 14% elemental O (based on a solid in space group C2/m), by atoms. In MACE-MPA-0, it is 86% AsO₂ (from the Materials Project, space group Pnma) and 14% elemental O (based on a solid in space group Cmmm, relaxed from C2/m), by atoms. In each potential, the formula's lowest other listed structure is As₂O₅ (from the Materials Project, space group P4_32_12).", "Relaxing the crystal took 26 steps in PET-MAD, 25 steps in PET-OMATPES (from PET-MAD's result), 28 steps in PET-OMat and 35 steps in MACE-MPA-0."]}, "run_times": {"this_calculation": ["The learned potentials MACE-MPA-0, PET-MAD, PET-OMat and PET-OMATPES, relaxation in each, 8 runs: from 41 s (2 atoms) to 65 s (28 atoms) on 4 vCPUs (AMD EPYC), summing to 7.0 min."]}}